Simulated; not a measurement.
{"formula": "KNaZnCl4", "space_group": "P2_1/m", "property": "effective masses", "method": {"name": "r²SCAN+rVV10 without spin–orbit coupling or phonons, as the bare bands' conductivity masses, averaged over each edge's carriers at 300 K", "program": "The DFT code and BoltzTraP2 26.3.1", "known_error": "In our tests against HSE06 with spin–orbit coupling, r²SCAN's mean masses were 8% off for the electrons of 12 semiconductors and 13% off for the holes of nine, which were mostly too light."}, "notes": ["A carrier's mass is the harmonic mean over directions.", "The distance to the next band is the least at one k-point, among the states within 0.1 eV of the edge.", "The remaining notes are on the crystal's structure and ground state.", "The gap of a halide in r²SCAN+rVV10 is typically 25 to 35% too narrow, by our tests."], "structure": {"cell": {"a": 6.621, "b": 6.853, "c": 8.236, "beta": 107.39}, "sites": [["K", "2e", 0.2443, 0.25, 0.0564], ["Na", "2e", 0.2204, 0.25, 0.5549], ["Zn", "2e", 0.7672, 0.25, 0.6769], ["Cl", "2e", 0.5504, 0.25, 0.411], ["Cl", "2e", 0.5786, 0.25, 0.8636], ["Cl", "4f", 0, 0.4974, 0.2722]], "relaxed_in": "r²SCAN+rVV10", "starting_structure": "a calculated one from the Alexandria database"}, "values": {"electron_mass_mₑ": 0.45, "electron_masses_by_direction_mₑ": {"at 5° from c": 0.44, "along b": 0.45, "at 5° from the normal to the bc plane": 0.47}, "electron_density_of_states_mass_mₑ": 0.44, "effective_density_of_conduction_states_at_300_K_per_cm3": 7.4e+18, "conduction_bottom_at": "Γ", "distance_to_the_next_conduction_band_eV": 1.34, "hole_mass_mₑ": 1.8, "hole_masses_by_direction_mₑ": {"along b": 0.65, "at 11° from the normal to the bc plane": 15, "at 11° from c": 26}, "hole_density_of_states_mass_mₑ": 3.7, "effective_density_of_valence_states_at_300_K_per_cm3": 1.7e+20, "valence_top_at": "Γ", "distance_to_the_next_valence_band_eV": 0.08}, "ground_state": {"method": "r²SCAN+rVV10", "program": "dft", "energy_above_hull_meV_per_atom": 16, "magnetic_order": "none"}, "run_times": {"this_property": ["r²SCAN+rVV10 single point with band energies, 5 runs (14 atoms, 24 k-points): from 8 s (bands at 48 k-points) to 41 s (bands at 320 k-points) on 16 vCPUs (Intel Xeon), summing to 2.0 min.", "BoltzTraP2, band interpolation and Boltzmann transport (14 atoms, 6 bands, 473 irreducible k-points): 6 s on 4 vCPUs (AMD EPYC).", "Together these used 33 vCPU-minutes."]}}